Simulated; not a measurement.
{"series": "Guests as interstitials at the coincidence interface of C54 TiSi2(001) with Ta-terminated WC-type TaN(0001)", "what_changes": "the guest", "about": "These values are gathered from the members' own records, and the series may have further members that aren't given here. A pair of members is compared in the methods that have both. The methods disagree on it if two put it in opposite orders, each by more than any stated margin, and it's otherwise too close to tell if one is within that margin. Signs are counted likewise. A percentage is null where the mean size is within the margin. Agreement between methods doesn't show that they're right.", "quantities": [{"quantity": "segregation energy, in eV: the guest's lowest form at the interface less its lowest in the bulk, so negative where it's bound", "methods_and_checks": ["r²SCAN relaxations, from a learned potential's search, with the other methods as single points on those structures, scaled to their own lattices. They're at 0 K, with one guest in a small periodic cell. A guest is kept to its named sort of site, in the bulk too, though it may prefer another. In our tests on 6 cases at interfaces, twice the area moved the lowest segregation energy by 0.04 eV on average (8% of the mean size, and at most 0.11 eV), and the change in the work of separation by 0.07 eV on average (8% of the mean size, and at most 0.18 eV). Harder searches on other potentials found a form over 0.05 eV lower, in the bulk or at the interface, in none of 20 random cases, and on the faces in 4 of 20. None of those tests had a compound wire or SiO2. An added guest in a conducting compound has many forms. Too few measurements could be compared to pass or fail our segregation energies at interfaces. Against the only one, a loosely measured enthalpy at Al's interface with Al₂O₃, r²SCAN bound the guest too weakly, by 57% of the measured size."], "members": [{"member": "H as an interstitial", "note": "In r²SCAN, at the interface, the cell without the guest is magnetic, which may be an artefact.", "r²SCAN": -0.68, "PBEsol": -0.64, "RPBE": -0.64}, {"member": "B as an interstitial", "note": "In r²SCAN, at the interface, the cell without the guest is magnetic, which may be an artefact.", "r²SCAN": -1.02, "PBEsol": -1.03, "RPBE": -1.06}, {"member": "C as an interstitial", "note": "In r²SCAN, at the interface, the cell without the guest is magnetic, which may be an artefact. In RPBE, at the interface, there's no value. Another form or spin state lies over 0.05 eV below r²SCAN's lowest there, in that method.", "r²SCAN": -2.18, "PBEsol": -2.15}, {"member": "N as an interstitial", "note": "In r²SCAN, at the interface, the cell without the guest is magnetic, which may be an artefact.", "r²SCAN": -2.27, "PBEsol": -2.35, "RPBE": -2.16}, {"member": "O as an interstitial", "note": "In r²SCAN, at the interface, the cell without the guest is magnetic, which may be an artefact.", "r²SCAN": -2.44, "PBEsol": -2.18, "RPBE": -2.23}, {"member": "F as an interstitial", "note": "A form that counts at the interface moves three or more of the host's atoms by over 0.6 Å in this narrow cell, so its energy may depend on the coverage. In r²SCAN, at the interface, the cell without the guest is magnetic, which may be an artefact.", "r²SCAN": -2.82, "PBEsol": -2.31, "RPBE": -2.61}], "agreement": {"margin": 0.05, "all methods": {"on_each_member's_sign": {"agree": 6, "disagree": 0}, "on_each_pair's_order": {"agree": 12, "disagree": 1, "too_close_to_tell": 2}}, "PBEsol against r²SCAN": {"on_each_member's_sign": {"agree": 6, "disagree": 0}, "on_each_pair's_order": {"agree": 12, "disagree": 1, "too_close_to_tell": 2}, "mean_difference": 0.125, "mean_absolute_difference_as_percent_of_the_mean_size": 8.2, "mean_absolute_difference_in_changes_between_members_as_percent_of_their_mean_size": 25.0}, "RPBE against r²SCAN": {"on_each_member's_sign": {"agree": 5, "disagree": 0}, "on_each_pair's_order": {"agree": 10, "disagree": 0}, "mean_difference": 0.106, "mean_absolute_difference_as_percent_of_the_mean_size": 6.6, "mean_absolute_difference_in_changes_between_members_as_percent_of_their_mean_size": 11.8}}}, {"quantity": "change in the ideal work of separation, in eV for each guest, when the interface is parted into two free faces, with the guest on the face of the wire", "methods_and_checks": ["r²SCAN relaxations, from a learned potential's search, with the other methods as single points on those structures, scaled to their own lattices. They're at 0 K, with one guest in a small periodic cell. A guest is kept to its named sort of site, in the bulk too, though it may prefer another. In our tests on 6 cases at interfaces, twice the area moved the lowest segregation energy by 0.04 eV on average (8% of the mean size, and at most 0.11 eV), and the change in the work of separation by 0.07 eV on average (8% of the mean size, and at most 0.18 eV). Harder searches on other potentials found a form over 0.05 eV lower, in the bulk or at the interface, in none of 20 random cases, and on the faces in 4 of 20. None of those tests had a compound wire or SiO2. An added guest in a conducting compound has many forms. This sort missed its lab check, of the sign of a guest's effect on adhesion. With the guest in the lowest form that counted on either face, r²SCAN (in some cases r²SCAN+rVV10) had the right sign in 12 of 13 cases where it lowers a measured adhesion, and in 6 of 11 where it raises one (3 of 11 before we found values on oxides' faces unsound, and stopped counting them). With the guest kept on the wire's face those were 9 of 13 and 9 of 11. Most of the measurements are loose, and a bare face can be far more reactive than a real one."], "members": [{"member": "H as an interstitial", "note": "In r²SCAN, at the interface, the cell without the guest is magnetic, which may be an artefact. In r²SCAN, on the faces, the cell without the guest is magnetic, which may be an artefact. The clean TiSi2 parts more easily within itself, so this isn't where the joint would break, and its own atoms may also gain by staying on the other face.", "r²SCAN": -0.11, "PBEsol": -0.03, "RPBE": -0.15}, {"member": "B as an interstitial", "note": "In r²SCAN, at the interface, the cell without the guest is magnetic, which may be an artefact. In r²SCAN, on the faces, the cell without the guest is magnetic, which may be an artefact. The clean TiSi2 parts more easily within itself, so this isn't where the joint would break, and its own atoms may also gain by staying on the other face.", "r²SCAN": -0.1, "PBEsol": 0.19, "RPBE": 0.03}, {"member": "C as an interstitial", "note": "In r²SCAN, at the interface, the cell without the guest is magnetic, which may be an artefact. In RPBE, at the interface, there's no value. Another form or spin state lies over 0.05 eV below r²SCAN's lowest there, in that method. In r²SCAN, on the faces, the cell without the guest is magnetic, which may be an artefact. The clean TiSi2 parts more easily within itself, so this isn't where the joint would break, and its own atoms may also gain by staying on the other face.", "r²SCAN": -0.25, "PBEsol": -0.09}, {"member": "N as an interstitial", "note": "In r²SCAN, at the interface, the cell without the guest is magnetic, which may be an artefact. In r²SCAN, on the faces, the cell without the guest is magnetic, which may be an artefact. The clean TiSi2 parts more easily within itself, so this isn't where the joint would break, and its own atoms may also gain by staying on the other face.", "r²SCAN": -0.17, "PBEsol": 0.01, "RPBE": -0.2}, {"member": "O as an interstitial", "note": "In r²SCAN, at the interface, the cell without the guest is magnetic, which may be an artefact. A form that counts on the faces moves three or more of the host's atoms by over 0.6 Å in this narrow cell, so its energy may depend on the coverage. In r²SCAN, on the faces, the cell without the guest is magnetic, which may be an artefact. The clean TiSi2 parts more easily within itself, so this isn't where the joint would break, and its own atoms may also gain by staying on the other face.", "r²SCAN": -0.6, "PBEsol": -0.36, "RPBE": -0.78}, {"member": "F as an interstitial", "note": "A form that counts at the interface moves three or more of the host's atoms by over 0.6 Å in this narrow cell, so its energy may depend on the coverage. In r²SCAN, at the interface, the cell without the guest is magnetic, which may be an artefact. In r²SCAN, on the faces, the cell without the guest is magnetic, which may be an artefact. The clean TiSi2 parts more easily within itself, so this isn't where the joint would break, and its own atoms may also gain by staying on the other face.", "r²SCAN": -1.84, "PBEsol": -2.43, "RPBE": -2.2}], "agreement": {"margin": 0.05, "all methods": {"on_each_member's_sign": {"agree": 3, "disagree": 1, "too_close_to_tell": 2}, "on_each_pair's_order": {"agree": 13, "disagree": 0, "too_close_to_tell": 2}}, "PBEsol against r²SCAN": {"on_each_member's_sign": {"agree": 3, "disagree": 1, "too_close_to_tell": 2}, "on_each_pair's_order": {"agree": 13, "disagree": 0, "too_close_to_tell": 2}, "mean_difference": 0.06, "mean_absolute_difference_as_percent_of_the_mean_size": 50.2, "mean_absolute_difference_in_changes_between_members_as_percent_of_their_mean_size": 47.8}, "RPBE against r²SCAN": {"on_each_member's_sign": {"agree": 4, "disagree": 0, "too_close_to_tell": 1}, "on_each_pair's_order": {"agree": 8, "disagree": 0, "too_close_to_tell": 2}, "mean_difference": -0.096, "mean_absolute_difference_as_percent_of_the_mean_size": 26.2, "mean_absolute_difference_in_changes_between_members_as_percent_of_their_mean_size": 28.5}}}, {"quantity": "change in the ideal work of separation, in eV for each guest, when the interface is parted into two free faces, with the guest on the face of the other material", "methods_and_checks": ["r²SCAN relaxations, from a learned potential's search, with the other methods as single points on those structures, scaled to their own lattices. They're at 0 K, with one guest in a small periodic cell. A guest is kept to its named sort of site, in the bulk too, though it may prefer another. In our tests on 6 cases at interfaces, twice the area moved the lowest segregation energy by 0.04 eV on average (8% of the mean size, and at most 0.11 eV), and the change in the work of separation by 0.07 eV on average (8% of the mean size, and at most 0.18 eV). Harder searches on other potentials found a form over 0.05 eV lower, in the bulk or at the interface, in none of 20 random cases, and on the faces in 4 of 20. None of those tests had a compound wire or SiO2. An added guest in a conducting compound has many forms. This sort missed its lab check, of the sign of a guest's effect on adhesion. With the guest in the lowest form that counted on either face, r²SCAN (in some cases r²SCAN+rVV10) had the right sign in 12 of 13 cases where it lowers a measured adhesion, and in 6 of 11 where it raises one (3 of 11 before we found values on oxides' faces unsound, and stopped counting them). With the guest kept on the wire's face those were 9 of 13 and 9 of 11. Most of the measurements are loose, and a bare face can be far more reactive than a real one."], "members": [{"member": "H as an interstitial", "note": "In r²SCAN, at the interface, the cell without the guest is magnetic, which may be an artefact. In r²SCAN, on the faces, the cell without the guest is magnetic, which may be an artefact. The clean TiSi2 parts more easily within itself, so this isn't where the joint would break, and its own atoms may also gain by staying on the other face.", "r²SCAN": -1.31, "PBEsol": -1.13, "RPBE": -1.2}, {"member": "B as an interstitial", "note": "In r²SCAN, at the interface, the cell without the guest is magnetic, which may be an artefact. In r²SCAN, on the faces, the cell without the guest is magnetic, which may be an artefact. The clean TiSi2 parts more easily within itself, so this isn't where the joint would break, and its own atoms may also gain by staying on the other face.", "r²SCAN": 0.45, "PBEsol": 0.91, "RPBE": 0.57}, {"member": "C as an interstitial", "note": "In r²SCAN, at the interface, the cell without the guest is magnetic, which may be an artefact. In RPBE, at the interface, there's no value. Another form or spin state lies over 0.05 eV below r²SCAN's lowest there, in that method. In r²SCAN, on the faces, the cell without the guest is magnetic, which may be an artefact. The clean TiSi2 parts more easily within itself, so this isn't where the joint would break, and its own atoms may also gain by staying on the other face.", "r²SCAN": -0.1, "PBEsol": 0.19}, {"member": "N as an interstitial", "note": "In r²SCAN, at the interface, the cell without the guest is magnetic, which may be an artefact. In r²SCAN, on the faces, the cell without the guest is magnetic, which may be an artefact. The clean TiSi2 parts more easily within itself, so this isn't where the joint would break, and its own atoms may also gain by staying on the other face.", "r²SCAN": -1.06, "PBEsol": -0.82, "RPBE": -1.12}, {"member": "O as an interstitial", "note": "In r²SCAN, at the interface, the cell without the guest is magnetic, which may be an artefact. A form that counts on the faces moves three or more of the host's atoms by over 0.6 Å in this narrow cell, so its energy may depend on the coverage. In r²SCAN, on the faces, the cell without the guest is magnetic, which may be an artefact. The clean TiSi2 parts more easily within itself, so this isn't where the joint would break, and its own atoms may also gain by staying on the other face.", "r²SCAN": -2.12, "PBEsol": -2.23, "RPBE": -2.2}, {"member": "F as an interstitial", "note": "A form that counts at the interface moves three or more of the host's atoms by over 0.6 Å in this narrow cell, so its energy may depend on the coverage. In r²SCAN, at the interface, the cell without the guest is magnetic, which may be an artefact. In r²SCAN, on the faces, the cell without the guest is magnetic, which may be an artefact. The clean TiSi2 parts more easily within itself, so this isn't where the joint would break, and its own atoms may also gain by staying on the other face.", "r²SCAN": -2.12, "PBEsol": -2.54, "RPBE": -2.15}], "agreement": {"margin": 0.05, "all methods": {"on_each_member's_sign": {"agree": 5, "disagree": 1}, "on_each_pair's_order": {"agree": 14, "disagree": 0, "too_close_to_tell": 1}}, "PBEsol against r²SCAN": {"on_each_member's_sign": {"agree": 5, "disagree": 1}, "on_each_pair's_order": {"agree": 14, "disagree": 0, "too_close_to_tell": 1}, "mean_difference": 0.107, "mean_absolute_difference_as_percent_of_the_mean_size": 23.7, "mean_absolute_difference_in_changes_between_members_as_percent_of_their_mean_size": 29.5}, "RPBE against r²SCAN": {"on_each_member's_sign": {"agree": 5, "disagree": 0}, "on_each_pair's_order": {"agree": 9, "disagree": 0, "too_close_to_tell": 1}, "mean_difference": 0.012, "mean_absolute_difference_as_percent_of_the_mean_size": 5.7, "mean_absolute_difference_in_changes_between_members_as_percent_of_their_mean_size": 9.2}}}]}